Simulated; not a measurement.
{"subject": "Segregation of H as an interstitial to the coincidence interface of Al3Sc(111) with O-terminated α-quartz SiO2(0001)", "series": ["Guests as interstitials at the coincidence interface of Al3Sc(111) with O-terminated α-quartz SiO2(0001), in which the guest changes", "H as an interstitial at the interfaces of Al3Sc (L12), in which the other material or the faces that meet changes"], "method": "Plane-wave PAW r²SCAN, at a cutoff of 540 eV, with no spin–orbit coupling, zero-point energy or entropy. The periodic cell has 148 sites and one guest for every 0.87 nm² of the interface, 10.0 Å from its images. Its size is fixed, and its second interface, whose atoms are held, is 15.5 Å away across the Al3Sc. The learned potential PET-MAD proposed forms at the interface from 66 starts. r²SCAN relaxed 6 of those forms, mostly the likeliest to be lowest. The perfect crystal, in a cell of 108 sites, was searched likewise. The potential also started the guest on the host's sites, with that atom pushed into a hole or onto the face, and in further holes. Forms that DFT found lower from those are included. Throughout, the perfect crystal included, the guest is an added atom. It may prefer another sort of site, which isn't compared here. A guest beside a vacancy wasn't tried, and a large one may lie lower there. Nor was it tried on the sites of the SiO2 or inside that, where it may lie lower. Relaxations ran to 0.015 eV/Å, looser than the program's default, on 4 k-points with a Gaussian smearing of 0.25 eV. Each energy is a single point on 27 k-points, at a smearing of 0.15 eV, with a search for lower electronic states, extrapolated to no smearing. In those the program solves a few k-points and interpolates to the rest, which isn't its default, and the search's trials take a coarser mesh. The other cells' meshes are about as dense. The other methods are such single points on r²SCAN's lowest structures, scaled to their own volume of Al3Sc: PBEsol (510 eV, lengths × 0.9961) and RPBE (510 eV, lengths × 1.0128). Neighbours are an element's atoms up to 1.25 times as far as its nearest. A Bader charge is left out where the program warned that the basins are ill-defined. A segregation energy is a form's energy less that of the guest's lowest form in the perfect crystal, so a negative one means that the interface binds it. Whether the guest would dissolve or precipitate isn't tested.", "known_errors": "In our tests on 6 cases at interfaces, twice the area moved the lowest segregation energy by 0.04 eV on average (8% of the mean size, and at most 0.11 eV), and the change in the work of separation by 0.07 eV on average (8% of the mean size, and at most 0.18 eV). Harder searches on other potentials found a form over 0.05 eV lower, in the bulk or at the interface, in none of 20 random cases, and on the faces in 4 of 20. None of those tests had a compound wire or SiO2. An added guest in a conducting compound has many forms. ", "lab_check": "Too few measurements could be compared to pass or fail our segregation energies at interfaces. Against the only one, a loosely measured enthalpy at Al's interface with Al₂O₃, r²SCAN bound the guest too weakly, by 57% of the measured size.", "clean_interface": {"method": "r²SCAN", "surface_cells_of_wire_and_partner": [3, 4], "angle_between_their_shortest_lattice_vectors_deg": 30.0, "wire_strain_percent": 0, "partner_principal_strains_percent": [1.7, 1.7], "wire_thickness_A": 15.5, "partner_thickness_A": 10.6, "wire_atoms_in_a_full_layer": 12, "wire_atoms_added_at_the_interface": 8, "wires_outer_layers": [{"atoms": 8, "spacing_from_the_partners_first_layer_A": 1.27}], "pairs_across_the_interface": {"Al-O": {"shortest_A": 1.75, "within_2.24_A": {"pairs_per_nm2": 10.4, "mean_A": 1.86}}, "Al-Si": {"shortest_A": 2.98}, "Sc-O": {"shortest_A": 2.05, "within_2.83_A": {"pairs_per_nm2": 6.9, "mean_A": 2.21}}, "Sc-Si": {"shortest_A": 3.06, "within_3.37_A": {"pairs_per_nm2": 2.3, "mean_A": 3.07}}}, "parted_face": "The faces keep the interface's own arrangement or number of atoms, so they aren't both perfect.", "work_of_parting_one_layer_within_the_wire_J_m2": 2.08, "bonds_that_the_partners_bare_face_formed_A": {"O-O": [1.46, 1.61, 1.62]}, "partner": "Every layer of it has distorted, by 0.23 to 0.9 Å.", "found_by": "learned potentials' searches over translations and the number of the wire's formula units, with the lowest forms relaxed in r²SCAN. The orientation and termination were chosen, and the interface was kept sharp."}, "in_the_perfect_crystal": [{"form": "interstitial", "r²SCAN": {"nearest_site_of_the_clean_cell_A": 1.67, "guest_to_neighbours_A": {"Al": [1.81, 1.82], "Sc": [2.07, 2.07]}, "guest_Voronoi_volume_A3": 9.4, "largest_move_of_the_host_A": 0.14, "guest_Bader_charge_e": -1.11}}, {"form": "interstitial", "r²SCAN": {"nearest_site_of_the_clean_cell_A": 1.71, "guest_to_neighbours_A": {"Al": [1.84, 1.84, 1.85], "Sc": [1.92]}, "guest_Voronoi_volume_A3": 10.1, "largest_move_of_the_host_A": 0.13, "guest_Bader_charge_e": -1.17, "above_the_lowest_eV": 0.0}}], "at_the_interface": [{"form": "interstitial, on the plane", "such_places_per_nm2": 1.15, "r²SCAN": {"nearest_site_of_the_clean_cell_A": 2.2, "guest_to_neighbours_A": {"Sc": [1.95, 1.96], "O": [2.62, 2.64, 2.65, 2.9, 2.94, 3.03, 3.05]}, "guest_Voronoi_volume_A3": 15.5, "largest_move_of_the_host_A": 0.39, "guest_Bader_charge_e": -0.65, "segregation_energy_eV": -1.41}}, {"form": "interstitial, 1.1 Å from the plane", "such_places_per_nm2": 1.15, "r²SCAN": {"nearest_site_of_the_clean_cell_A": 1.54, "guest_to_neighbours_A": {"Al": [1.68], "Sc": [1.99]}, "guest_Voronoi_volume_A3": 14.6, "largest_move_of_the_host_A": 0.57, "guest_Bader_charge_e": -0.82, "segregation_energy_eV": -1.24}}, {"form": "interstitial, on the plane", "such_places_per_nm2": 1.15, "r²SCAN": {"nearest_site_of_the_clean_cell_A": 1.44, "guest_to_neighbours_A": {"Al": [1.7, 1.72]}, "guest_Voronoi_volume_A3": 13.3, "largest_move_of_the_host_A": 0.41, "segregation_energy_eV": -1.03}}, {"form": "interstitial, 0.4 Å from the plane", "such_places_per_nm2": 1.15, "r²SCAN": {"nearest_site_of_the_clean_cell_A": 1.9, "guest_to_neighbours_A": {"Al": [1.78, 1.81], "O": [2.28, 2.76]}, "guest_Voronoi_volume_A3": 15.0, "largest_move_of_the_host_A": 0.23, "guest_Bader_charge_e": -0.88, "segregation_energy_eV": -0.96}}, {"form": "interstitial, 0.2 Å from the plane, towards the SiO2", "such_places_per_nm2": 1.15, "r²SCAN": {"nearest_site_of_the_clean_cell_A": 1.64, "guest_to_neighbours_A": {"Al": [1.67], "Sc": [1.96]}, "guest_Voronoi_volume_A3": 11.5, "largest_move_of_the_host_A": 0.3, "segregation_energy_eV": -0.85}}, {"form": "interstitial, 1.1 Å from the plane", "such_places_per_nm2": 1.15, "r²SCAN": {"nearest_site_of_the_clean_cell_A": 1.39, "guest_to_neighbours_A": {"Al": [1.71, 1.78], "Sc": [2.04]}, "guest_Voronoi_volume_A3": 13.7, "largest_move_of_the_host_A": 0.42, "segregation_energy_eV": -0.71}}], "lowest_form": {"segregation_energy_eV": {"r²SCAN": -1.41, "PBEsol": -1.08, "RPBE": -1.24}, "agreement": "The methods agree on the sign. In r²SCAN, PBEsol and RPBE the interface binds the guest. They span 0.33 eV, or 23% of the largest."}, "cohesion": {"method": "The cell is parted between its two materials by 13 Å of vacuum, with a dipole correction, and relaxed. The change in the work of separation is the guest's energy on the faces less that in its lowest form at the interface (Rice and Wang's measure), so a positive one strengthens it and a negative one embrittles it. This is ideal brittle parting, with no plasticity, and it matters only as far as the guest gathers there. r²SCAN relaxed 4 of the potential's forms on the faces. The two materials stay joined at the cell's second interface.", "lab_check": "This sort missed its lab check, of the sign of a guest's effect on adhesion. With the guest in the lowest form that counted on either face, r²SCAN (in some cases r²SCAN+rVV10) had the right sign in 12 of 13 cases where it lowers a measured adhesion, and in 6 of 11 where it raises one (3 of 11 before we found values on oxides' faces unsound, and stopped counting them). With the guest kept on the wire's face those were 9 of 13 and 9 of 11. Most of the measurements are loose, and a bare face can be far more reactive than a real one.", "doubts": ["The bare oxygen-rich face is far more reactive than a real one, and the lowest way of pairing its oxygens wasn't searched for.", "Some of these results are doubtful; see the notes after them."], "with_the_guest_on_the_face_of_the_wire": {"form": "added, 1.0 Å beyond the outermost plane of the face of Al3Sc, with an atom of Al pushed out of its site", "r²SCAN": {"site_without_the_guest": {"neighbours": "5 Al at a mean 2.80 Å and 2 Sc at a mean 2.92 Å"}, "guest_to_the_pushed_atom_A": 4.22, "guest_off_that_site_A": 2.56, "guest_to_neighbours_A": {"Al": [1.68], "Sc": [2.03]}, "largest_move_of_the_host_but_for_the_pushed_atom_A": 0.26, "guest_Bader_charge_e": -0.81, "change_in_work_function_eV": 0.48, "segregation_energy_eV": -1.52}, "change_in_work_of_separation_eV_per_guest": {"r²SCAN": -0.11, "PBEsol": -0.19, "RPBE": -0.24}, "at_this_coverage": {"r²SCAN": {"J_m2": -0.02, "percent_of_the_clean_work": -0.3}}, "agreement": "The methods agree on the sign. In r²SCAN, PBEsol and RPBE it lowers the work of this parting, which may not be the easiest. They span 0.13 eV, or 54% of the largest."}, "with_the_guest_on_the_face_of_the_other_material": "No value is given. That parting may be the easier one.", "notes_on_the_results": {"doubts": ["In a form that counts on the faces, the pushed Al atom lies 4.2 Å from the guest. So they're nearly two separate defects, which may gain more by parting further than was allowed.", "In r²SCAN, PBEsol and RPBE, on the faces, the cell without the guest is magnetic, and the guest can change its moments.", "The clean Al3Sc parts more easily within itself, so this isn't where the joint would break, and its own atoms may also gain by staying on the other face.", "So its faces are metastable, and the value of a guest that disturbs them is unsure by up to about 3.8 eV."]}}, "structure": {"about": "The lowest form at the interface, relaxed in r²SCAN, in Å, from the guest outwards. The interface is normal to z.", "cell": [[8.669, 5.005, 0.0], [-8.669, 5.005, 0.0], [-0.989, 0.614, 26.076]], "atoms": "H 0.00 0.00 0.00; Sc -1.58 1.00 -0.56; Sc 1.23 -1.51 -0.20; O 1.42 -0.41 2.16; O -2.50 -0.71 0.49; O -0.60 -2.54 0.47; Si -1.71 -1.79 1.41; O 1.85 2.02 0.93; O 2.93 -0.24 0.22; Si 2.47 0.68 1.49; O -1.10 2.80 0.31; O -1.03 -1.05 2.67; Al -0.13 0.62 -3.03; Si 0.33 -0.53 3.36; Al 1.25 -1.83 -3.08; Al 2.21 3.11 -0.39; Sc -1.66 -1.81 -3.04; Al -1.20 -3.74 -0.81; Al -0.26 3.91 -0.90; O -2.72 2.08 2.11; O 2.40 -3.24 0.35; Al -3.96 -0.61 -0.57; Al 2.69 0.71 -3.00; O 0.11 0.93 4.00; Si -2.07 3.43 1.47; Al -3.11 0.69 -3.04; O -2.74 -2.91 1.96; O 3.59 1.01 2.59; Al 4.50 -0.65 -0.60; Sc 1.23 3.16 -3.11; Al -1.65 3.09 -3.06; O 0.83 -1.59 4.46; O -1.18 4.17 2.58; Al -4.84 1.80 -0.94; O -3.17 0.61 4.21; Al -0.08 -4.28 -3.15; Si -3.77 1.78 3.30; Si 0.60 2.09 5.01; O -5.38 -0.70 0.67; Sc 4.13 -1.76 -3.18; O 0.78 3.48 4.21; O 5.49 -0.61 0.86; Sc 1.25 -0.15 -5.47; Al -1.65 -0.16 -5.40; Si 0.20 4.64 3.24; Al -4.59 -1.88 -2.82; O -0.11 -4.02 4.07; Al -0.24 2.32 -5.42; O -5.15 1.22 2.65; O -4.14 -1.88 3.90; Si 0.61 -3.05 5.14; Al -0.22 -2.65 -5.43; Si 4.91 1.73 3.16; Si -3.57 -0.77 4.93; O -2.22 -1.34 5.61; O 2.04 1.68 5.62; Si -6.05 0.59 1.46; Al 5.56 0.72 -2.83; Al 2.67 2.35 -5.43; O 4.70 -1.88 4.18; O -0.50 2.21 6.18; Al 2.65 -2.68 -5.44; Al -3.09 2.33 -5.45; Al -3.10 -2.66 -5.38; Al -5.99 0.68 -3.07; Al 4.12 -0.12 -5.43; O 5.54 0.68 4.22; Sc -4.54 -0.17 -5.42; O 3.81 -0.22 5.98; O -0.33 -2.94 6.45; Si 5.10 -0.60 5.10; Si 2.74 0.72 6.72; Si -1.52 -1.94 6.92; O 1.64 -0.22 7.41; O -4.68 -0.46 6.04; O -7.42 0.03 2.08; Al -0.20 -0.98 -7.80; Si -1.48 3.12 7.09; O -0.91 -0.77 7.81; Al 1.24 1.53 -7.80; Sc -1.65 1.50 -7.78; Al 2.68 -0.98 -7.81; Al -3.10 -0.99 -7.77; Si 0.43 -0.18 8.51; O -2.53 2.19 7.91; Sc 1.24 -3.48 -7.80; Al -1.66 -3.49 -7.76; O -2.64 -2.72 7.80; O 3.46 1.69 7.80; O -6.64 1.30 5.52; Al -0.21 4.02 -7.77; Sc 6.99 -0.15 -5.39; O 6.35 -0.94 6.08; Si -5.79 0.53 6.67; Sc 4.12 1.53 -7.78; O -0.58 4.04 8.09; O 0.15 1.29 9.02; Al -4.55 1.52 -7.80; Al -7.43 -0.16 -5.46; O -5.10 1.69 7.54; Al 5.57 -0.98 -7.78; Si -4.03 2.37 8.53; Si 0.86 4.41 8.71; O 0.84 -1.16 9.76; Al -5.98 -0.98 -7.81; O 4.39 -1.12 8.92; Si 4.67 2.31 8.65; O -6.76 -0.45 7.50; Al -0.20 0.66 -10.14; Al 1.24 -1.81 -10.18; Sc -1.67 -1.84 -10.13; O -4.47 -1.33 9.39; Al 2.67 0.69 -10.18; O 1.38 3.35 9.93; Al -3.12 0.67 -10.14; Al -1.66 3.17 -10.10; Sc 1.24 3.21 -10.16; Al 0.16 1.97 10.67; O -4.17 1.49 9.96; Al -0.21 -4.32 -10.11; Sc 4.12 -1.81 -10.16; O 4.85 1.36 10.01; Al -4.55 -1.82 -10.17; Al 1.85 -0.39 11.16; Sc 0.25 -2.81 11.03; Al -1.51 -0.46 11.38; Al 4.51 -0.42 10.58; Al -4.06 -0.27 10.81; Al 5.54 0.69 -10.14; Sc 3.06 2.23 11.12; Al -5.99 0.69 -10.17; Sc -2.60 2.11 11.40; Al -2.54 -2.99 11.34; Al -1.35 4.54 11.37; O -7.72 0.73 9.65; Al -1.66 -0.14 -12.40; Al -0.23 2.38 -12.42; Sc 1.23 -0.09 -12.65; Al -0.19 -2.67 -12.47; Al -5.42 2.24 11.39; Al 2.67 2.35 -12.54; Al -3.11 2.32 -12.46; Al 2.65 -2.63 -12.53; Al 4.14 -0.10 -12.54; Al -3.05 -2.67 -12.61; Al -7.11 -0.25 11.25; Sc -4.55 -0.21 -12.60; Sc 6.98 -0.19 -12.39; Al -7.48 -0.12 -12.56"}, "run_times": ["relaxations with the learned potential PET-MAD, which propose the guest's sites, 4 runs (108 to 148 atoms): 111 to 757 s each on 16 vCPUs (AMD EPYC).", "r²SCAN relaxation, 13 runs (108 to 149 atoms): 58 to 348 s each on 8 vCPUs (AMD EPYC, Intel Xeon).", "r²SCAN single point, with a search for lower electronic states, in the DFT code, 3 runs (108 to 109 atoms): 272 to 383 s each on 8 vCPUs (AMD EPYC, Intel Xeon).", "PBEsol stresses of the perfect crystal, for its lattice, in the DFT code (4 atoms): 5 s on 16 vCPUs (AMD EPYC).", "PBEsol single point, with a search for lower electronic states, in the DFT code, 2 runs (108 to 109 atoms): 115 to 146 s each on 8 vCPUs (AMD EPYC, Intel Xeon).", "RPBE stresses of the perfect crystal, for its lattice, in the DFT code (4 atoms): 5 s on 16 vCPUs (AMD EPYC).", "RPBE single point, with a search for lower electronic states, in the DFT code, 2 runs (108 to 109 atoms): 163 to 171 s each on 8 vCPUs (AMD EPYC).", "r²SCAN single point, with a search for lower electronic states, in the DFT code, 2 runs (148 atoms): 32 to 56 s each on one H200.", "r²SCAN single point, with a search for lower electronic states, in the DFT code, 6 runs (149 atoms): 493 to 589 s each on 16 vCPUs (AMD EPYC).", "PBEsol single point, with a search for lower electronic states, in the DFT code, 3 runs (148 to 149 atoms): 16 to 32 s each on one H200.", "RPBE single point, with a search for lower electronic states, in the DFT code, 3 runs (148 to 149 atoms): 18 to 41 s each on one H200.", "r²SCAN relaxation, 3 runs (148 to 149 atoms): 21 to 34 s each on one H200.", "r²SCAN relaxation (149 atoms): 534 s on 16 vCPUs (AMD EPYC).", "r²SCAN relaxation, 3 runs (148 to 149 atoms): 24 to 35 s each on one H100.", "r²SCAN single point, with a search for lower electronic states, in the DFT code, 2 runs (149 atoms): 70 to 75 s each on one H100.", "PBEsol single point, with a search for lower electronic states, in the DFT code, 2 runs (149 atoms): 38 to 41 s each on one H100.", "RPBE single point, with a search for lower electronic states, in the DFT code, 2 runs (149 atoms): 40 to 41 s each on one H100."]}